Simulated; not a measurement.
{"formula": "SiB6", "space_group": "Pm-3m", "property": "the elastic constants, and the bulk, shear and Young's moduli", "method": {"name": "small strains, starting from the crystal as relaxed in LDA", "program": "our DFT code", "run_in": "LDA", "as_run": ["Our DFT code strained the relaxed crystal, in LDA."], "by_quantity": ["elastic constant C₁₁, elastic constant C₁₂, elastic constant C₁₃, elastic constant C₃₃, elastic constant C₄₄, elastic constant C₆₆: LDA; from a calculation that gave no moduli"], "in_general": "The cell is strained slightly along each independent direction, its atoms are relaxed, and the elastic constants are read from the stresses, in the ground state's own method and magnetic order. The moduli are Hill's means for a dense polycrystal at 0 K. They say how a perfect crystal gives at first, and nothing of when it yields or breaks. Our DFT code, VASP or ABINIT gives the forces and stresses, and our own scripts fit the constants to them. Outside our DFT code they also relax the atoms, and they correct VASP's stress for its cutoff."}, "notes": ["Our DFT code strained the relaxed crystal, in LDA."], "caution": "Some of these results are doubtful; see the notes after them.", "values": {"bulk_modulus_in_GPa": null, "shear_modulus_in_GPa": null, "Young's_modulus_in_GPa": null}, "structure": {"cell": {"a": 4.082}, "sites": [["Si", "1a", 0, 0, 0], ["B", "6f", 0.2005, 0.5, 0.5]], "relaxed_in": "LDA", "starting_structure": "a calculated one from the Materials Project"}, "notes_on_the_results": {"notes": ["Elastic constants in GPa (atoms relaxed under strains of about 1%): C₁₁ = 434, C₁₂ = 25.4, C₄₄ = −11.6.", "The crystal is mechanically unstable, and has no moduli: the strain ε₆ lowers its energy."], "on_the_method": {"caveats": ["The crystal is mechanically unstable, and has no moduli: the strain ε₆ lowers its energy.", "This cubic structure comes from an early report, and calculations find it mechanically unstable. Real SiB₆ is a far larger, disordered orthorhombic crystal."]}}, "run_times": {"this_calculation": ["Our DFT code, LDA relaxation in a fixed cell for the elastic constants, 2 runs (7 atoms, 17×17×17 k-mesh, 5 steps): 8 to 21 s each on 16 vCPUs."]}}